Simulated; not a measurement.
{"formula": "RbZnMoF6", "space_group": "Imma", "property": "effective masses", "method": {"name": "r²SCAN+U without spin–orbit coupling or phonons, as the bare bands' conductivity masses, averaged over each edge's carriers at 300 K", "program": "The DFT code and BoltzTraP2 26.3.1"}, "notes": ["A carrier's mass is the harmonic mean over directions.", "The distance to the next band is the least at one k-point, among the states within 0.1 eV of the edge.", "A density-of-states mass is that of one band with both spins which would hold as many carriers.", "The moments are held in their order, which a real crystal may have lost at 300 K. Another order, even of nearly the same energy, can halve or double a heavy mass.", "Values are capped at 50 mₑ. A heavier mass is only rough, and the interpolation's noise can make it far too light.", "These masses can depend strongly on the U, and with the same U two codes differed by a quarter in one of our tests. Real carriers in such a crystal may hop as small polarons, which are left out.", "Coordinates of k are in the reciprocal axes of the conventional cell.", "The remaining notes are on the crystal's structure and ground state.", "The gap in r²SCAN+U may be too narrow, but a U on Mo or W can also open a gap in a crystal that is really a metal.", "r²SCAN+U can choose the wrong magnetic order, or give one to a crystal that really has none."], "caution": "Some of these results are doubtful; see the notes after them.", "values": {"electron_mass_mₑ": 0.55, "electron_masses_by_direction_mₑ": {"along b": 0.54, "along a": 0.55, "along c": 0.56}, "electron_density_of_states_mass_mₑ": 0.34, "effective_density_of_conduction_states_at_300_K_per_cm3": 5e+18, "conduction_bottom_at": "Γ", "distance_to_the_next_conduction_band_of_its_spin_eV": 0.38, "distance_to_the_conduction_bottom_of_the_other_spin_eV": 0.15, "hole_mass_mₑ": 4.1, "hole_masses_by_direction_mₑ": {"along b": 1.5, "along a": 22, "along c": "over 50"}, "hole_density_of_states_mass_mₑ": 4.9, "effective_density_of_valence_states_at_300_K_per_cm3": 2.7e+20, "valence_top_at": "Γ", "distance_to_the_next_valence_band_of_its_spin_eV": 0.09, "distance_to_the_valence_top_of_the_other_spin_eV": 1.39}, "structure": {"cell": {"a": 7.384, "b": 7.574, "c": 10.726}, "sites": [["Rb", "4e", 0, 0.25, 0.573], ["Zn", "4c", 0.25, 0.25, 0.25], ["Mo", "4a", 0, 0, 0], ["F", "4e", 0, 0.25, 0.3054], ["F", "4e", 0, 0.25, 0.9193], ["F", "16j", 0.2113, 0.0577, 0.1176]], "relaxed_in": "r²SCAN+U (U = 2.7 eV on Mo)", "starting_structure": "a calculated one from the Alexandria database"}, "ground_state": {"method": "r²SCAN+U", "program": "dft", "energy_above_hull_meV_per_atom": 5, "magnetic_order": "ferromagnetic", "kind_of_order_is_decided_in_this_method": false}, "notes_on_the_results": {"notes": ["Holes, whose edge lies at Γ: 1.47 mₑ along b, 21.5 along a and 210 along c, with a harmonic mean of 4.11. Their density-of-states mass, that of one band with both spins which would hold as many carriers as all their valleys do, is 4.91 mₑ. At the edge's own wavevector, the next band of its spin lies 0.15 eV lower. Among the states within 0.1 eV of the edge, that vertical distance falls to about 0.09 eV. The other spin's edge lies about 1.39 eV lower.", "HSE06 puts the valence top at zone-boundary point k = (0, 0, 1), so the holes' masses may differ from these.", "HSE06 puts the conduction bottom in the other spin, so the electrons' masses may differ from these.", "The remaining notes are on the crystal's structure and ground state.", "The magnetic order is undecided, since the lowest states are too close to rank with confidence.", "The gap depends on the order: in r²SCAN+U and on the same k-points, another state, with opposed spins and no net moment, has a gap that is 0.29 eV wider."], "on_the_method": {"known_error": "We have no test on magnets or on bands as narrow as its holes', whose masses depend strongly on the functional and the U, and whose real carriers often hop as small polarons."}}, "run_times": {"this_property": ["r²SCAN+U single point with band energies, 5 runs (18 atoms, 128 k-points, spin-polarised): from 22 s (bands at 320 k-points) to 2.0 min (bands at 252 k-points) on 16 vCPUs, summing to 4.2 min.", "BoltzTraP2, band interpolation and Boltzmann transport (18 atoms, 7 bands, 482 irreducible k-points): 5 s on 4 vCPUs (AMD EPYC).", "Together these used 67 vCPU-minutes."]}}